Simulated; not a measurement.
{"formula": "InSb2Se4Cl", "space_group": "C2/m", "property": "electric field gradients and quadrupole couplings", "method": {"name": "r²SCAN+rVV10", "program": "dft", "known_error": "In our tests on 74 crystals, 83 quadrupole couplings of various elements lay typically 10% from the measured ones, and within 25% four times in five, though small ones can be far off."}, "notes": ["The gradients are for atoms at rest. Vzz is the tensor's principal value of largest size. A coupling is the size of eQVzz/h, for the isotope's tabulated quadrupole moment Q (Stone, IAEA, INDC(NDS)-0833, 2021). A site's number counts its element's sites in the structure's order.", "Spin–orbit coupling is left out, which can move the gradients at and beside In and Sb. In our tests it moved some heavy elements' by next to nothing, and Bi's in Bi₂Se₃ by over half.", "The remaining notes are on the crystal's structure and ground state.", "The gap in r²SCAN+rVV10 is typically 20 to 30% too narrow, by our tests."], "caution": "Some of these results are doubtful; see the notes after them.", "values": {"sites": {"In": {"Vzz_1e21_V_per_m2": -9.34, "asymmetry": 0.43, "isotope": "115In", "quadrupole_coupling_size_MHz": 174, "highest_NQR_line_MHz": 28.6}, "Sb1": {"Vzz_1e21_V_per_m2": -14.0, "asymmetry": 0.06, "isotope": "121Sb", "quadrupole_coupling_size_MHz": 184, "highest_NQR_line_MHz": 55.0}, "Sb2": {"Vzz_1e21_V_per_m2": -18.2, "asymmetry": 0.18, "isotope": "121Sb", "quadrupole_coupling_size_MHz": 239, "highest_NQR_line_MHz": 71.3}, "Se1": {"Vzz_1e21_V_per_m2": -21.7, "asymmetry": 0.13}, "Se2": {"Vzz_1e21_V_per_m2": -13.1, "asymmetry": 0.99}, "Se3": {"Vzz_1e21_V_per_m2": 6.57, "asymmetry": 0.38}, "Se4": {"Vzz_1e21_V_per_m2": 16.2, "asymmetry": 0.51}, "Cl": {"Vzz_1e21_V_per_m2": -7.82, "asymmetry": 0.66, "Vzz_axis": "at 90° to its shortest bond (to In)", "isotope": "35Cl", "quadrupole_coupling_size_MHz": 15.4, "highest_NQR_line_MHz": 8.27}}}, "structure": {"cell": {"a": 20.765, "b": 3.984, "c": 11.861, "beta": 117.77}, "sites": [["In", "4i", 0.1636, 0, 0.4449], ["Sb", "4i", 0.2018, 0, 0.0926], ["Sb", "4i", 0.451, 0, 0.2277], ["Se", "4i", 0.0385, 0, 0.2235], ["Se", "4i", 0.1811, 0, 0.8568], ["Se", "4i", 0.2884, 0, 0.6572], ["Se", "4i", 0.4042, 0, 0.9813], ["Cl", "4i", 0.3903, 0, 0.4684]], "relaxed_in": "r²SCAN+rVV10", "starting_structure": "a guess, made by putting other elements into another crystal's structure, and relaxing or resizing it with learned potentials"}, "ground_state": {"method": "r²SCAN+rVV10", "program": "dft", "energy_above_hull_meV_per_atom": 0, "magnetic_order": "none"}, "notes_on_the_results": {"notes": ["By Löwdin's projections, Cl's p orbital along the axis of Vzz holds 1.93 electrons, and the two across it 1.78 each on average. These counts move charge from anions to cations, so they compare only between sites with like neighbours, and to about 0.03 electron. In our tests an imbalance of under 0.2 electron followed the gradient poorly.", "Where the asymmetry is near 1, Vzz's sign and axis say little."]}, "run_times": {"this_property": ["r²SCAN+rVV10 single point with electric field gradients (16 atoms, 90 k-points): 30 s on 16 vCPUs (Intel Xeon).", "r²SCAN+rVV10 single point (16 atoms, 90 k-points): 28 s on 16 vCPUs (Intel Xeon).", "Together these used 15 vCPU-minutes."]}}